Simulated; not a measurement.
{"formula": "CaB2O(OH)6·2H2O", "space_group": "P-1", "property": "vacancy", "of": {"defect": "O vacancy", "site": ["O", "2i", 0.3619, 0.9123, 0.3503], "charge": 0}, "method": {"name": "r²SCAN+rVV10 supercell, relaxed in a fixed cell", "program": "dft", "known_error": "In 25 pure metals the vacancy's energy was 0.3 eV from the measured one on average and up to 1.1 eV off, and O's in twelve oxides 0.8 eV and up to 1.9; no alloy or metallic compound was checked, and of magnetic compounds only two oxides, whose O vacancies were 0.3 and 0.9 eV too high."}, "notes": ["It is in a supercell of 132 atoms that repeats every 8.9 Å.", "In the compound the chemical potential of O is at most its element's, and wherever it is lower, the vacancy costs less by as much.", "Only the neutral defect was calculated, though in a crystal with a gap a charged one may cost less.", "An element's sites are numbered in the order in which the structure lists them.", "The remaining notes are on the crystal's structure and ground state.", "The gap in r²SCAN+rVV10 is typically 20 to 30% too narrow, by our tests."], "structure": {"cell": {"a": 6.451, "b": 7.709, "c": 8, "alpha": 68.81, "beta": 68.27, "gamma": 74.08}, "sites": [["Ca", "2i", 0.0952, 0.501, 0.2366], ["H", "2i", 0.0873, 0.1766, 0.6062], ["H", "2i", 0.1525, 0.7513, 0.4205], ["H", "2i", 0.2106, 0.1952, 0.0451], ["H", "2i", 0.1781, 0.8999, 0.0422], ["H", "2i", 0.2625, 0.9954, 0.2731], ["H", "2i", 0.3063, 0.934, 0.4763], ["H", "2i", 0.3805, 0.982, 0.6937], ["H", "2i", 0.4078, 0.2663, 0.7043], ["H", "2i", 0.3975, 0.4197, 0.4464], ["H", "2i", 0.5083, 0.3243, 0.9939], ["B", "2i", 0.1244, 0.8219, 0.8435], ["B", "2i", 0.3499, 0.4991, 0.7926], ["O", "2i", 0.0138, 0.7068, 0.4422], ["O", "2i", 0.1186, 0.0944, 0.1175], ["O", "2i", 0.1522, 0.6461, 0.8058], ["O", "2i", 0.2061, 0.784, 0.006], ["O", "2i", 0.2412, 0.9692, 0.6814], ["O", "2i", 0.3016, 0.3845, 0.6995], ["O", "2i", 0.3557, 0.3832, 0.9857], ["O", "2i", 0.3619, 0.9123, 0.3503], ["O", "2i", 0.4319, 0.4363, 0.3124]], "relaxed_in": "r²SCAN+rVV10", "starting_structure": "a measured one from the Crystallography Open Database"}, "values": {"formation_energy_with_its_atom_put_in_its_element_eV": 3.77, "the_same_with_no_atom_moved_eV": 6.68, "element_as": "O₂ molecules", "change_of_net_moment_muB": 0.0}, "ground_state": {"method": "r²SCAN+rVV10", "program": "dft", "energy_above_hull_meV_per_atom": 0, "magnetic_order": "none"}, "notes_on_the_results": {"notes": ["Of the sites that DFT relaxed, the cheapest is O8.", "Relaxing moves the nearest atoms: 2 H by 0.55 Å inwards on average. The distances that shorten by 0.4 Å or more, to under 3.6 Å, are 1 H–H from 1.63 to 0.75 Å, 1 H–O from 3.13 to 2.70 Å, 2 H–O from 3.46 to 3.00 Å, 1 H–H from 3.43 to 3.00 Å, 1 H–H from 3.83 to 3.25 Å and 1 H–H from 3.96 to 3.50 Å.", "The crystal's gap in r²SCAN+rVV10 is 5.89 eV, and the vacancy leaves no level deep in it, and no free electrons or holes. Its filled levels lie in the valence band or near it, so any electrons that it frees lie that low, which doesn't rule out a deep donor.", "A learned potential (PET-OMat) gave DFT its first guesses, and found no other low minimum by pushing the atoms around this vacancy. From the undistorted crystal, DFT reached the same energy. Also relaxed: O1, 0.14 eV higher (its largest move is H's 0.64 Å and its shortest new contact is H–H at 0.75 Å); O5, 0.31 eV higher (its largest move is H's 1.07 Å and its shortest new contact is B–H at 1.27 Å); O9, 0.33 eV higher (its largest move is H's 1.13 Å and its shortest new contact is B–H at 1.25 Å); O2, 0.33 eV higher; O6, 0.35 eV higher; O7, 0.39 eV higher; O4, 0.57 eV higher. A further site was relaxed only with that potential, which puts O3 higher, though it can misrank them."]}, "run_times": {"this_property": ["The learned potential PET-OMat, relaxations of a supercell with a vacancy (131 atoms, 9 defect positions): 6.7 min on 16 vCPUs (AMD EPYC).", "r²SCAN+rVV10 relaxation in a fixed cell, 17 runs (8 k-points): from 31 s (132 atoms, 5 steps) to 59 s (131 atoms, 13 steps) on 16 vCPUs (AMD EPYC), summing to 12 min.", "r²SCAN+rVV10 single point, 44 runs: from 6 s (44 atoms, 24 k-points) to 51 s (131 atoms, 8 k-points, spin-polarised) on 16 vCPUs (AMD EPYC), summing to 23 min.", "Together these used 11 vCPU-hours.", "Its runs, timed or not, include those on the perfect crystal, but not any shared ones behind its element's energy."]}}